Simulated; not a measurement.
{"formula": "In", "space_group": "Fm-3m", "property": "the elastic constants, and the bulk, shear and Young's moduli", "method": {"name": "small strains, starting from the crystal as relaxed in PBE+D3", "program": "our DFT code", "run_in": "PBE+D3", "as_run": ["Our DFT code strained the relaxed crystal, in PBE+D3."], "by_quantity": ["elastic constant C₁₁, elastic constant C₁₂, elastic constant C₁₃, elastic constant C₃₃, elastic constant C₄₄, elastic constant C₆₆: PBE+D3; in the listed cell's axes, as a mean over any domains of the calculated Fm-3m structure; from a calculation that gave no moduli"], "in_general": "The cell is strained slightly along each independent direction, its atoms are relaxed, and the elastic constants are read from the stresses, in the ground state's own method and magnetic order. The moduli are Hill's means for a dense polycrystal at 0 K. They say how a perfect crystal gives at first, and nothing of when it yields or breaks. Our DFT code, VASP or ABINIT gives the forces and stresses, and our own scripts fit the constants to them. Outside our DFT code they also relax the atoms, and they correct VASP's stress for its cutoff."}, "notes": ["Our DFT code strained the relaxed crystal, in PBE+D3."], "caution": "Some of these results are doubtful; see the notes after them.", "values": {"bulk_modulus_in_GPa": null, "shear_modulus_in_GPa": null, "Young's_modulus_in_GPa": null}, "structure": {"cell": {"a": 4.705}, "sites": [["In", "4a", 0, 0, 0]], "relaxed_in": "PBE+D3", "starting_structure": "a measured one from the Crystallography Open Database"}, "notes_on_the_results": {"notes": ["Elastic constants in GPa (atoms relaxed under strains of about 2%): C₁₁ = 41.4, C₁₂ = 42.8, C₄₄ = 8.4.", "The crystal is mechanically unstable, and has no moduli: a strain in the proportions ε₁ = ε₂ = −0.5, ε₃ = 1 lowers its energy. That strain's stiffness is so near zero that a small error could reverse this."], "on_the_method": {"caveats": ["The crystal is mechanically unstable, and has no moduli: a strain in the proportions ε₁ = ε₂ = −0.5, ε₃ = 1 lowers its energy. That strain's stiffness is so near zero that a small error could reverse this."]}}, "run_times": {"this_calculation": ["Our DFT code, PBE+D3 relaxation in a fixed cell for the elastic constants, 2 runs (1 atom, 25×25×25 k-mesh, 1 step): 4 s each on 16 vCPUs (AMD EPYC).", "Our DFT code, PBE+D3 relaxation in a fixed cell for the elastic constants, 2 runs (1 atom, 25×25×25 k-mesh, 1 step): 6 s each on 4 vCPUs (AMD EPYC).", "Together these used 2.9 vCPU-minutes."]}}